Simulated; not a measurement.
{"formula": "Mg2SnO4", "space_group": "Imma", "property": "self-trapping of a carrier as a small polaron", "of": {"carrier": "electron"}, "method": {"name": "r²SCAN supercell at one k-point, searched from several distortions in PBEsol, with the carrier's self-interaction avoided by taking its energy from an orbital of the distorted, neutral cell and its forces from a run with a twentieth of it, and corrected for the cell's size", "program": "VASP 6.6.1, with our DFT code for the permittivities, and pydefect 0.10.1 for the correction", "known_error": "In 34 cases in oxides and halides, of which only three were free holes, it agreed with measurement on whether a carrier traps itself."}, "notes": ["A starting distortion around a single atom was calculated for Sn, and for no other element.", "Only a few of the crystal's bonds and sites were distorted, so a trap elsewhere isn't ruled out.", "The values leave out spin–orbit coupling.", "The remaining notes are on the crystal's structure and ground state.", "The gap in r²SCAN is typically 20 to 30% too narrow, by our tests."], "caution": "The crystal's structure or ground state is in some doubt; see the notes after the results.", "values": {"trapping_energy_eV": 0.0}, "structure": {"cell": {"a": 6.046, "b": 6.216, "c": 8.596}, "sites": [["Mg", "4c", 0.25, 0.25, 0.25], ["Mg", "4e", 0, 0.25, 0.6371], ["Sn", "4a", 0, 0, 0], ["O", "8h", 0, 0.0181, 0.2357], ["O", "8i", 0.2334, 0.25, 0.0037]], "relaxed_in": "r²SCAN", "starting_structure": "a calculated one from the Materials Project"}, "ground_state": {"method": "r²SCAN", "program": "our DFT code", "energy_above_hull_meV_per_atom": 10, "magnetic_order": "none"}, "notes_on_the_results": {"notes": ["The supercell has 84 atoms, and its images lie 10.5 Å apart. In that cell, at one mean-value k-point, away from Γ, VASP relaxed two starting distortions with PBEsol, in which none bound the electron, and then the likeliest that hadn't stayed localised with r²SCAN. In r²SCAN, at that k-point, the undistorted cell's lowest empty orbital is 55% on O, 39% on Sn and 6% on Mg, counting only what lies within spheres about the atoms, which would miss much of it if it is s-like.", "No self-trapped electron was found. Held on a single Sn (one with 6 O neighbours), it costs 0.7 eV more than a free one in PBEsol. From the likeliest other starting structure it spread too far to count as localised in both functionals, even when the forces that it exerts on the atoms were artificially increased. So the trapping energy is given as 0. A large polaron, wider than the cell, isn't ruled out.", "The remaining notes are on the crystal's structure and ground state.", "The crystal lies 10 meV per atom above another structure of this formula, one from Alexandria in space group P4_122."]}, "run_times": {"this_property": ["Our DFT code, r²SCAN single point (14 atoms, 4×4×4 k-mesh): 9 s on 4 vCPUs (AMD EPYC).", "Our DFT code, r²SCAN DFPT Γ-point phonons, permittivity and Born charges with their ground state (14 atoms, 4×4×4 k-mesh, further k-points of its own for the field's response): 23 s on 16 vCPUs (AMD EPYC).", "pydefect, finite-size charge corrections, 3 runs: 4 to 5 s each on 4 vCPUs (AMD EPYC), summing to 14 s."]}}